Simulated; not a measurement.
{"formula": "Pd2Si", "space_group": "P-62m", "property": "dilute substitutional solute", "of": {"solute": "Mn"}, "method": {"name": "r²SCAN supercell, relaxed in a fixed cell and corrected for its strain", "program": "dft", "known_error": "In pure non-magnetic metals, plain r²SCAN missed 22 measured heats of solution by 0.13 eV on average and up to 0.5, 32 changes of volume by 0.6 Å³ and up to 3.8, with transition metals' the worst, and 18 bindings with a vacancy by 0.07 eV and up to 0.2, and all three heats at saturation were 0.3 to 0.7 eV too high; no compound was checked."}, "notes": ["One atom of Mn took the place of one of Pd or Si in a supercell of 54 atoms that repeats every 9.5 Å, and the atoms were relaxed in the fixed cell. Each of four unlike sites was calculated.", "An element's sites are numbered in the order in which the structure lists them."], "values": {"replaces": "Pd", "site": ["Pd", "3f", 0.3937, 0, 0], "heat_of_solution_from_its_element_eV": -0.52, "chemical_potential_of_the_replaced_atom_for_that_heat_from_its_element_eV": -1.02, "heat_of_solution_at_saturation_eV": 0.03, "change_of_volume_Å3_per_solute_atom": 1.4, "solute_moment_μB": 4.0}, "structure": {"cell": {"a": 6.463, "c": 3.51}, "sites": [["Pd", "3f", 0.3937, 0, 0], ["Pd", "3g", 0.7355, 0, 0.5], ["Si", "1a", 0, 0, 0], ["Si", "2d", "1/3", "2/3", 0.5]], "relaxed_in": "r²SCAN", "starting_structure": "a measured one from the Crystallography Open Database"}, "ground_state": {"method": "r²SCAN", "program": "dft", "energy_above_hull_meV_per_atom": 0, "magnetic_order": "none"}, "notes_on_the_results": {"notes": ["Its heat of solution on Pd1 is −0.52 eV, counted from antiferromagnetic δ-Mn (space group Im-3m, lower in r²SCAN than its usual form), so dissolving it gives off heat. That is for the growth of the host that favours the solute most, with a chemical potential, counted from the element at 0 K, of −1.02 eV for Pd, in equilibrium with elemental Si. The heat would be −0.41 eV on Si2, 0.07 eV on Pd2 and 0.72 eV on Si1, in the growth that favours each. So those differences needn't be site preferences. The Mn prefers the site of Pd1 to that of Si2 by 1.40 eV where the host is grown poorest in Pd, and the site of Si2 to that of Pd1 by 0.52 eV where it is poorest in Si. At saturation the heat on Pd1 is 0.03 eV, with chemical potentials, counted from the elements at 0 K, of −0.31 eV for Mn and −0.78 eV for Pd, in equilibrium with solid MnPd from the Materials Project and solid Mn₅Si₃ from the Materials Project. The higher the heat at saturation, the less dissolves.", "With the Mn on Pd1, relaxing moves the nearest atoms: 5 Si by 0.11 Å outwards on average; 6 Pd by 0.04 Å inwards on average. The Mn ends 0.07 Å off the site, and as nearest neighbours has 5 Si at 2.72 to 2.76 Å and 6 Pd at 2.75 to 2.84 Å. By the cell's stress and the host's bulk modulus, each atom of Mn would swell the crystal by 1.4 Å³, or 10% of a mean atom's volume. The Mn has a moment of 4.02 μB. A real solute's may fluctuate or be screened, which this calculation can't show, and its size and heat depend on it. The cell has a net moment of 4.27 μB, along the solute's.", "On Si2 the Mn would change the volume by +6.0 Å³, has a moment of 4.18 μB, and has 9 Pd at 2.55 to 2.80 Å. On Pd2 it would change the volume by +1.4 Å³, has a moment of 3.65 μB, and has 4 Si at 2.51 Å and 8 Pd at 2.74 to 2.91 Å. On Si1 it would change the volume by +5.6 Å³, has a moment of 4.11 μB, and has 9 Pd at 2.54 to 2.61 Å.", "No site between the atoms was calculated. Each cell was relaxed again after the Mn had been pushed 0.3 Å off its place, so that no symmetry could hold it. That gained no more than 0.02 eV. A lower form may still have been missed. Zero-point motion and the entropy of vibrations are left out."]}, "run_times": {"this_property": ["Choice of a supercell: 2 s on 16 vCPUs (AMD EPYC).", "r²SCAN single point, 3 runs (9 atoms, 1,458 k-points): 24 to 33 s each on 4 vCPUs, summing to 87 s.", "r²SCAN single point, 8 runs (54 atoms, spin-polarised): from 42 s (3×3×3 k-mesh) to 8.1 min (243 k-points) on 16 vCPUs, summing to 35 min.", "r²SCAN relaxation in a fixed cell, 16 runs (54 atoms, 3×3×3 k-mesh): from 34 s (4 steps) to 5.7 min (12 steps) on 16 vCPUs (AMD EPYC), summing to 36 min.", "Together these used 19 vCPU-hours.", "Its runs, timed or not, include those on the perfect crystal, but not any shared ones behind its elements' energies and its competing phases."]}}